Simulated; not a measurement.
{"formula": "Sb2Se3", "space_group": "Pnma", "property": "sound speeds, the Debye temperature, and rough estimates of the thermal conductivity", "method": {"name": "Christoffel's equation for sound, starting from the crystal as relaxed in r²SCAN+D4", "program": "dft", "run_in": "r²SCAN+D4", "by_quantity": ["Debye temperature, longitudinal speed of sound, transverse speed of sound: r²SCAN+D4, from the elastic constants"], "in_general": "The elastic constants, from strained cells in the ground state's own method, give the speeds and the Debye temperature. Cahill's model gives the conductivity of a glass, and Slack's formula a rough one for the crystal, with no scattering calculated and the anharmonicity guessed from Poisson's ratio. In our test on 51 measured crystals, with r²SCAN's elastic constants, Slack's was typically off by a factor of 2.6, either way. The ground state's own program gives the stresses. Our own scripts fit the elastic constants to them, and apply the published formulas."}, "notes": ["Its strongest bonds join up in one direction at most, so the forces between its chains, molecules, ions or lone atoms set most of its speeds. Vibrations, which are left out, would soften those forces."], "values": {"longitudinal_sound_speed_of_a_polycrystal_in_km/s": 2.71, "shear_sound_speed_of_a_polycrystal_in_km/s": 1.52, "Debye_mean_of_the_sound_speeds_in_km/s": 1.62, "highest_sound_speed_in_any_direction_in_km/s": 3.79, "lowest_sound_speed_in_any_direction_in_km/s": 0.95, "acoustic_impedance_of_a_polycrystal_in_MRayl": 15.4, "Debye_temperature_from_the_elastic_constants_in_K": 159, "least_lattice_thermal_conductivity_at_300_K_by_Cahill's_model_in_W/(m_K)": 0.34, "lattice_thermal_conductivity_at_300_K_by_Slack's_formula_in_W/(m_K)": 0.6}, "structure": {"cell": {"a": 12.098, "b": 3.989, "c": 11.634}, "sites": [["Sb", "4c", 0.0322, 0.25, 0.1709], ["Sb", "4c", 0.3565, 0.25, 0.962], ["Se", "4c", 0.0524, 0.25, 0.6282], ["Se", "4c", 0.2094, 0.25, 0.3071], ["Se", "4c", 0.372, 0.25, 0.5541]], "relaxed_in": "r²SCAN+D4", "starting_structure": "a measured one from the Crystallography Open Database"}, "notes_on_the_results": {"notes": ["Sound, from the elastic constants by the DFT code's r²SCAN+D4: in a polycrystal 2.71 km/s lengthwise and 1.52 in shear, from a bulk modulus of 24.4 GPa, a shear modulus of 13.1 GPa and a density of 5.68 g/cm³. Its acoustic impedance is 15.4 MRayl.", "The three waves' speeds in km/s are 2.17, 1.62 and 0.95 along a; 3.79, 2.05 and 0.95 along b; 2.62, 2.05 and 1.62 along c. Over all directions they range from 0.95 to 3.79.", "Debye temperature: 159 K, from a mean speed of 1.62 km/s, which is over the single crystal's directions and weights the slowest waves most.", "Cahill's model gives 0.34 W/(m K) at 300 K for the conductivity that its lattice would have as a glass, which is roughly the least that it could have.", "Slack's formula gives 0.64 W/(m K) at 300 K, for 20 atoms in the primitive cell and a Grüneisen parameter of 1.62, which is only guessed from Poisson's ratio, 0.27. No scattering of phonons was calculated.", "A scan of these strained cells with the program dftd4 found no sharp step in D4."]}, "run_times": {"this_calculation": ["r²SCAN+D4 relaxation in a fixed cell for the elastic constants, 7 runs (20 atoms, 32 k-points): from 52 s (6 steps) to 3.5 min (7 steps) on 16 vCPUs, summing to 11 min.", "dftd4, D4 dispersion coefficients under strain (20 atoms): 2 s on 4 vCPUs (AMD EPYC).", "Together these used 3.0 vCPU-hours."]}}